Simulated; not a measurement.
{"formula": "Sr3CrN3", "space_group": "Cmcm", "property": "relaxed structure and formation energy", "method": {"name": "r²SCAN", "program": "dft", "known_error": "On compounds other than oxides and halides in our tests, it missed measured formation enthalpies by 0.06 eV per atom and volumes by 1.6% on average. Its competing phases and elements may have used any of our builds. Put on one zero, their energies agreed within 0.13 meV per atom in nine of ten, but about one magnetic run in fifty ended in another state."}, "notes": ["A learned potential took the relaxation's first steps, and DFT finished it. No distortion of lower symmetry was looked for, except any that an order of spins or orbitals brings, so the crystal may be unstable against one.", "The hull is built from a list of measured and predicted phases of these elements, in the same method. Most of those were relaxed by a learned potential and then loosely by DFT, which in a few left the potential's cell as it was.", "In our tests the cohesive energies of 22 transition metals missed by 0.4 eV per atom on average, and a compound carries its elements' errors in proportion.", "A label such as Sr1 counts that element's sites, in the structure's order.", "The formation energy is relative to fcc Sr (ferromagnetic in r²SCAN, unlike the real metal; the moments lower that metal by about 8 meV per Sr atom), antiferromagnetic bcc Cr and N₂ molecules.", "r²SCAN can choose the wrong magnetic order, or give one to a crystal that really has none."], "caution": "Some of these results are doubtful; see the notes after them.", "values": {"formation_energy_eV_per_atom": -0.916, "energy_above_hull_meV_per_atom": 65, "cohesive_energy_eV_per_atom": 4.24, "band_gap_eV": 0.36, "gap_is_direct": false, "least_direct_gap_eV": 0.49, "density_g_per_cm3": 4.65, "volume_Å3_per_atom": 18.21, "magnetic_order": "antiferromagnetic", "kind_of_order_is_decided_in_this_method": true, "net_moment_μB_per_formula_unit": 0.0, "dimensions_of_bonding": 3, "is_polar": false, "nearest_neighbours_Å": {"Cr–N": 1.75, "Sr–N": 2.54}, "neighbours": {"Sr1": "5 N (1 at 2.54, 2 at 2.70 and 2 at 2.82 Å) [SrN₅ square pyramid]", "Sr2": "5 N at 2.56 to 2.84 Å", "Cr": "3 N (2 at 1.75 and 1 at 1.85 Å) [CrN₃ trigonal plane]", "N1": "1 Cr at 1.85 Å and 5 Sr (1 at 2.54, 2 at 2.56 and 2 at 2.70 Å)", "N2": "1 Cr at 1.75 Å and 5 Sr at 2.70 to 2.84 Å"}, "shortest_distances_of_other_pairs_Å": {"Sr–Cr": 3.22, "Sr–Sr": 3.46}, "lowest_mixture_of_other_formulas": [{"formula": "Sr2CrN3", "space_group": "P-1", "share_of_atoms": 0.857, "formation_energy_eV_per_atom": -1.094}, {"formula": "Sr", "share_of_atoms": 0.143}], "energy_above_that_mixture_meV_per_atom": 21}, "structure": {"cell": {"a": 8.817, "b": 10.729, "c": 5.39}, "sites": [["Sr", "4c", 0, 0.1098, 0.25], ["Sr", "8g", 0.2099, 0.3827, 0.25], ["Cr", "4c", 0, 0.7001, 0.25], ["N", "4c", 0, 0.8728, 0.25], ["N", "8g", 0.1818, 0.6336, 0.25]], "relaxed_in": "r²SCAN", "before_relaxation": {"source": "a calculated one from the Alexandria database", "space_group": "Cmcm", "cell": {"a": 8.823, "b": 10.802, "c": 5.435}, "sites": [["Sr", "4c", 0, 0.1077, 0.25], ["Sr", "8g", 0.2078, 0.3819, 0.25], ["Cr", "4c", 0, 0.7002, 0.25], ["N", "4c", 0, 0.8693, 0.25], ["N", "8g", 0.1819, 0.6311, 0.25]]}}, "notes_on_the_results": {"notes": ["Through its 5 N, Sr1 shares edges with 8 Sr, and corners with 4 Sr (Sr–N–Sr 76 to 172°) and 5 Cr. Through its 5 N, Sr2 shares edges with 7 Sr and 1 Cr, and corners with 6 Sr (Sr–N–Sr 76 to 175°) and 3 Cr. Through its 3 N, Cr shares edges with 2 Sr, and corners with 11 Sr.", "The crystal lies 65 meV per atom above another structure of this formula, one from the Materials Project in space group P6_3/m. That structure has a formation energy of −0.982 eV per atom and 19.5 Å³ per atom, and is listed with 14 atoms in its primitive cell. On its own mesh of k-points, that structure's gap is zero in r²SCAN. The Materials Project or the COD lists a sample in that space group.", "The relaxed crystal is itself among the listed phases, one built by analogy with a form of Ca₃CrN₃.", "The band gap is indirect, from the zone-boundary point k = (0, 1, 0) to Γ. The least direct gap lies at Γ. Here k is in the reciprocal axes of the conventional cell.", "Without a U, the gap in r²SCAN of a compound with moments on an open d shell can be several times too narrow."]}, "run_times": {"relaxation_and_ground_state": ["The learned potential PET-OMat, first guess at the structure, which DFT may not use (14 atoms): 13 s on 4 vCPUs (AMD EPYC).", "r²SCAN single point, 5 runs (14 atoms): from 15 s (120 k-points, light settings) to 43 s (120 k-points, spin-polarised, light settings) on 4 vCPUs (Intel Xeon), summing to 2.0 min.", "r²SCAN single point, 15 runs (spin-polarised): from 9 s (14 atoms, 120 k-points, light settings) to 23 s (28 atoms, 60 k-points, light settings) on 16 vCPUs, summing to 3.5 min.", "r²SCAN relaxation, 3 runs (14 atoms): from 16 s (180 k-points, 6 steps) to 29 s (90 k-points, spin-polarised, 5 steps) on 16 vCPUs (Intel Xeon), summing to 65 s.", "r²SCAN single point with band energies, 2 runs (14 atoms, 180 k-points, spin-polarised): 33 s (bands at 8 k-points) and 38 s (bands at 88 k-points) on 16 vCPUs (Intel Xeon).", "Together these used 1.7 vCPU-hours."]}}